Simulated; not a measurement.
{"formula": "Rb2Cd2O3", "space_group": "P2_1/c", "property": "orbital make-up of the electronic states", "method": {"name": "r²SCAN, with Löwdin's projections of the states", "program": "our DFT code", "known_error": "In our tests on 61 crystals, our DFT code and VASP agreed within 0.05 eV on a centre and 1 point on a share nine times in ten, but another choice of orbitals often changes a share by 10 to 60% of itself, and typically moves a centre by 0.1 eV, or by 0.3 for an early metal's d and 0.7 for a metal's p."}, "notes": ["Our DFT code projects the states on free atoms' orbitals, made orthogonal by Löwdin's method, and our own script averages over energy, so counts and shares are approximate.", "A shell's centre is the mean energy of the middle 80% of its filled states, over all its element's atoms, and its marks are the means around their 10% and 90% points. Its count includes its share of the bonds, so a formally empty shell has one too.", "What a shell has below the lowest energy that is counted, as in the 2s bands of N, O and F, is left out, so its count can be short.", "In our tests against measurement (in arXiv:1505.05245 and arXiv:2007.11150), r²SCAN put the d states of Zn and Cd 1.6 to 3.2 eV too high.", "Energies are from the valence-band top, and states are counted down to −12 eV, or −17 for Rb 4p and Cd 4d. A shell may have gaps between its marks, so its centre is a mean and needn't be a level. Weight in a distant band can pull a mark far out, and the centre too.", "The shares of the highest filled and the lowest empty state are means over any states that are degenerate with them. Those within 0.3 eV can differ, since a flatter band nearby can outweigh that state.", "These states are calculated without spin–orbit coupling, which would split Rb 4p.", "The remaining notes are on the crystal's structure and ground state.", "The gap of an oxide of Zn, Cd, In or tetravalent Sn in r²SCAN is often half the real one."], "caution": "Some of these results are doubtful; see the notes after them.", "values": {"filled_shells": {"Rb 4p": {"electrons_per_atom": 6.0, "centre_eV": -10.23, "lower_mark_eV": -10.7, "upper_mark_eV": -10.0}, "Cd 4d": {"electrons_per_atom": 9.9, "centre_eV": -6.78, "lower_mark_eV": -7.2, "upper_mark_eV": -5.7}, "O 2p": {"electrons_per_atom": 5.3, "centre_eV": -1.32, "lower_mark_eV": -4.3, "upper_mark_eV": -0.3}}, "shares_within_0.3_eV_of_the_valence_band_top_percent": {"O 2p": 90, "Cd 4d": 6, "the rest": 4}, "shares_within_0.3_eV_of_the_conduction_band_bottom_percent": {"O 2p": 12, "Cd 4d": 1, "the rest": 87}, "shares_of_the_highest_filled_state_percent": {"O 2p": 88, "Cd 4d": 9, "the rest": 2}, "shares_of_the_lowest_empty_state_percent": {"O 2p": 5, "the rest": 95}}, "structure": {"cell": {"a": 6.469, "b": 6.806, "c": 6.854, "beta": 115.72}, "sites": [["Rb", "4e", 0.1828, 0.1434, 0.4255], ["Cd", "4e", 0.3325, 0.6208, 0.5715], ["O", "2a", 0, 0, 0], ["O", "4e", 0.404, 0.6223, 0.2818]], "relaxed_in": "r²SCAN", "starting_structure": "a calculated one from the Materials Project"}, "ground_state": {"method": "r²SCAN", "program": "our DFT code", "energy_above_hull_meV_per_atom": 0, "magnetic_order": "none"}, "notes_on_the_results": {"notes": ["The highest energy at which Rb 4p holds most of the states is −9.83 eV, and the next band begins 2.45 eV above that.", "The rest of the states lies in shells that aren't named, such as most elements' outer s, or in no orbital, as between the atoms. At the conduction-band bottom it is so large that the named shells are a poor description. Most metals' empty p shells aren't projected on, so their neighbours' counts and shares take in part of that weight."]}, "run_times": {"this_property": ["Our DFT code, r²SCAN single point with density of states (14 atoms, 80 k-points, 720-point k-mesh for the density of states): 74 s on 16 vCPUs (Intel Xeon)."]}}